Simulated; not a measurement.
{"material": "amorphous Ta₃₉Zr₃₂Hf₂₉ oxide", "family": "optical oxide films and glasses", "design": {"base": "Ta", "second": "Zr", "second_percent": 32, "third": "Hf", "third_percent": 29, "fourth": null, "fourth_percent": 0}, "nominal_atomic_percent": {"Hf": 9.08, "O": 68.7, "Ta": 12.21, "Zr": 10.02}, "method": "One cell of this glass, which learned potentials quenched from the melt and DFT then relaxed. One cell's values scatter about the glass's. Springs kept the hot anions from pairing. So fast a quench leaves more disorder than a real glass has, and the composition may really crystallise or unmix. VASP then calculated the cells in r²SCAN+rVV10 at one k-point, without spin. A cell counts as relaxed if no force is over 0.15 eV/Å. A learned potential proposes how the ions follow a strain or a field, and directions in which it slides are pinned. That can leave one cell's modulus a fifth too high. The moduli are Voigt's averages, an upper bound. Neighbours are counted within 1.32 times the cation's usual distance to its three nearest anions, and their means are over the cations. The mean bond length averages each kind of bond's median. The formation energy is from the elements' crystals and molecules, whose runs had their own cutoff and k-meshes, with no correction. The electrons' responses are plain r²SCAN's. The spectrum is of independent electrons on a finer mesh, with the empty bands raised by HSE06's shift. Tauc's line is fitted where α is 30,000 to 200,000 per cm, and no gap is given where it ends well below the cells' lowest transitions. The index is at 633 nm, from ε∞ in a finite field, with that spectrum's dispersion.", "check_against_measurements": {"summary": "Against measurements on dense films and bulk glasses of oxides and oxynitrides, this method's mean error, and its root-mean-square error in a change, were: density 1% low and 5% (45 cases); Young's modulus 18% low and 21% (29 cases); index 1% high and 3% (34 cases); dielectric constant κ 3% low and 37% (76 cases); Tauc gap 13% low and 23% (31 cases, and 1 with no value). Over amorphous materials of all sorts, they were 1% high and 2% for 50 bond lengths, and 1% high and 13% for 53 coordination numbers. No formation energy or thermal conductivity was compared.", "properties": {"density": {"bar": "met", "least_change_taken_as_resolved": "12%"}, "Young's modulus": {"bar": "missed, with an error in a change of 21% (23% among films), against a bar of 11% and 64% for predicting no change", "least_change_taken_as_resolved": "26%"}, "refractive index": {"bar": "missed, with an error in a change of 4.1% among films, against a bar of 3.5% and 19% for predicting no change", "least_change_taken_as_resolved": "7%"}, "dielectric constant κ": {"bar": "missed, with an error in a change of 37% (45% among films), against a bar of 15% and 90% for predicting no change", "least_change_taken_as_resolved": "57%"}, "Tauc gap": {"bar": "missed, with an error in a change of 23%, against a bar of 9% and 39% for predicting no change", "least_change_taken_as_resolved": "26%"}, "mean bond length": {"bar": "missed, with an error in a change of 2.7% among films, against a bar of 2% and 22% for predicting no change", "least_change_taken_as_resolved": "4%"}, "mean coordination number": {"bar": "missed, with an error in a change of 13% (15% among films), against a bar of 10% and 69% for predicting no change", "least_change_taken_as_resolved": "17%"}}}, "known_limit": "In the comparison with measurements, five of nine films with much La or Zr had a calculated κ of 1.6 to 1.8 times the measured one, though two of LaLuO₃ had a third too little. So a rise in κ that comes from adding either may not be real.", "atoms_in_the_cell": {"Hf": 9, "O": 68, "Ta": 12, "Zr": 10}, "density_g_per_cm3": 7.299, "youngs_modulus_gpa": 92.082, "mean_coordination": 5.935, "mean_bond_length_angstrom": 2.041, "formation_energy_ev_per_atom": -3.394, "bulk_modulus_gpa": 86.103, "shear_modulus_gpa": 34.833, "failures": [], "structure_from_the_learned_potential": {"cubic_cell_side_angstrom": 11.003, "positions_angstrom": {"Hf": [[7.286, 1.529, 9.144], [6.463, 7.089, 8.433], [2.871, 8.186, 9.357], [1.699, 1.106, 2.561], [4.434, 0.061, 10.421], [9.351, 7.48, 2.674], [1.965, 2.787, 10.685], [9.499, 0.003, 4.301], [9.854, 3.184, 4.005]], "O": [[4.897, 8.274, 8.879], [8.134, 4.247, 3.291], [9.36, 3.949, 7.682], [6.987, 4.615, 5.616], [10.323, 10.589, 10.818], [10.799, 7.989, 1.099], [7.77, 10.673, 5.401], [2.533, 3.229, 6.786], [5.312, 7.034, 4.657], [9.079, 1.342, 8.293], [10.258, 7.202, 9.661], [1.289, 10.281, 2.119], [10.408, 5.057, 4.594], [8.334, 8.486, 1.157], [4.909, 4.431, 3.065], [7.15, 3.525, 9.282], [0.727, 5.205, 9.397], [7.493, 6.207, 1.727], [8.926, 9.112, 3.849], [10.808, 10.083, 5.495], [2.307, 6.673, 5.282], [9.485, 9.49, 8.374], [8.54, 1.878, 4.648], [8.253, 1.39, 10.874], [10.413, 7.463, 6.55], [5.275, 0.122, 6.169], [5.98, 9.583, 0.456], [3.362, 9.286, 0.398], [1.554, 4.552, 0.947], [3.803, 8.887, 6.171], [5.998, 10.954, 8.856], [5.44, 1.928, 10.592], [0.826, 2.784, 8.993], [10.016, 5.654, 1.935], [6.472, 8.547, 6.887], [0.199, 7.57, 3.676], [6.954, 2.333, 7.093], [10.989, 1.515, 3.502], [10.755, 2.573, 5.87], [0.611, 1.789, 0.868], [7.542, 8.148, 9.801], [1.872, 7.287, 10.888], [0.701, 5.307, 6.861], [4.263, 4.545, 0.717], [6.04, 6.228, 10.367], [7.904, 6.967, 4.175], [6.18, 1.736, 3.215], [9.355, 4.883, 10.635], [3.304, 9.006, 3.225], [3.438, 3.722, 9.466], [5.242, 7.616, 1.798], [5.952, 9.628, 3.55], [2.354, 4.104, 3.911], [4.474, 0.384, 1.595], [0.488, 0.41, 7.679], [5.747, 5.159, 8.056], [1.359, 8.708, 8.171], [2.635, 1.176, 4.368], [6.74, 3.761, 0.866], [3.07, 2.589, 1.82], [2.704, 6.6, 2.519], [8.135, 6.134, 7.744], [4.9, 2.76, 5.306], [9.516, 2.911, 1.804], [2.812, 1.083, 10.457], [9.099, 0.124, 2.305], [3.528, 10.242, 8.678], [3.114, 6.475, 8.385]], "Ta": [[10.98, 9.641, 7.321], [3.105, 2.816, 5.105], [6.676, 7.614, 0.567], [8.496, 4.431, 1.237], [3.077, 4.793, 2.202], [9.768, 1.033, 0.889], [0.365, 6.485, 5.235], [10.639, 2.133, 7.659], [7.41, 4.225, 7.393], [3.647, 7.816, 4.702], [4.862, 9.564, 2.036], [5.014, 9.871, 7.497]], "Zr": [[1.801, 8.424, 1.642], [5.237, 2.5, 1.735], [7.177, 8.765, 4.89], [10.178, 5.861, 8.111], [0.155, 6.005, 0.202], [2.248, 4.762, 8.135], [6.592, 5.39, 3.812], [6.544, 1.448, 5.194], [5.364, 4.249, 10.06], [9.453, 8.862, 10.375]]}}, "structure_relaxed_by_dft": {"cubic_cell_side_angstrom": 10.955, "positions_angstrom": {"Hf": [[7.191, 1.48, 9.136], [6.488, 7.115, 8.41], [2.869, 8.131, 9.368], [1.844, 1.12, 2.365], [4.284, 0.055, 10.366], [9.317, 7.457, 2.692], [1.855, 2.892, 10.57], [9.599, 0.021, 4.272], [9.823, 3.149, 3.882]], "O": [[4.883, 8.255, 8.874], [8.071, 4.216, 3.218], [9.259, 3.828, 7.64], [6.953, 4.603, 5.583], [10.335, 10.555, 10.776], [10.779, 7.961, 1.161], [7.907, 10.636, 5.454], [2.681, 3.214, 6.746], [5.169, 6.852, 4.608], [8.972, 1.259, 8.264], [10.261, 7.155, 9.66], [1.258, 10.263, 2.046], [10.34, 4.953, 4.613], [8.32, 8.488, 1.174], [4.951, 4.328, 2.888], [7.029, 3.473, 9.241], [0.816, 5.038, 9.503], [7.426, 6.229, 1.721], [8.975, 9.078, 3.856], [10.888, 9.968, 5.433], [2.245, 6.58, 5.428], [9.418, 9.411, 8.319], [8.516, 1.861, 4.533], [8.213, 1.326, 10.843], [10.324, 7.4, 6.587], [5.296, 0.081, 6.096], [5.948, 9.712, 0.54], [3.329, 9.262, 0.338], [1.515, 4.568, 1.054], [3.781, 8.792, 6.095], [5.858, 10.922, 8.8], [5.401, 1.839, 10.646], [0.833, 2.731, 8.811], [9.928, 5.612, 1.917], [6.444, 8.52, 6.87], [0.185, 7.458, 3.731], [6.882, 2.3, 7.042], [0.035, 1.511, 3.318], [10.697, 2.392, 5.768], [0.595, 1.852, 0.813], [7.498, 8.263, 9.778], [1.901, 7.214, 10.922], [0.609, 5.198, 6.946], [4.165, 5.1, 0.597], [6.155, 6.267, 10.321], [7.854, 6.954, 4.175], [6.225, 1.478, 3.105], [9.284, 4.891, 10.5], [3.302, 9.043, 3.239], [3.43, 3.725, 9.478], [5.187, 7.706, 1.795], [5.998, 9.617, 3.627], [2.454, 4.129, 3.904], [4.127, 0.404, 1.68], [0.44, 0.31, 7.657], [5.698, 5.197, 8.038], [1.334, 8.602, 8.195], [2.64, 1.195, 4.22], [6.626, 3.806, 0.812], [3.144, 2.754, 1.659], [2.738, 6.661, 2.733], [8.116, 6.063, 7.789], [4.971, 2.741, 5.091], [9.419, 2.918, 1.715], [2.713, 1.154, 10.414], [9.029, 0.074, 2.311], [3.426, 10.168, 8.615], [3.124, 6.424, 8.397]], "Ta": [[10.928, 9.473, 7.263], [3.153, 2.794, 5.026], [6.65, 7.698, 0.578], [8.405, 4.459, 1.172], [3.13, 4.87, 2.134], [9.734, 1.024, 0.93], [0.322, 6.393, 5.294], [10.542, 2.015, 7.581], [7.325, 4.172, 7.366], [3.537, 7.674, 4.623], [4.877, 9.635, 2.146], [4.913, 9.798, 7.428]], "Zr": [[1.835, 8.423, 1.661], [5.265, 2.413, 1.745], [7.253, 8.779, 4.941], [10.089, 5.667, 8.255], [0.186, 6.001, 0.264], [2.273, 4.726, 8.059], [6.551, 5.372, 3.785], [6.574, 1.386, 5.133], [5.306, 4.366, 10.034], [9.451, 8.855, 10.32]]}}, "run_times": ["melt and quench on the learned potential PET-MAD-S 1.6 (with VASP's single points, to correct its pressure), 6 runs (99 atoms): 5,233 to 12,994 s each on 4 vCPUs (AMD EPYC, Intel Xeon).", "r²SCAN+rVV10 relaxation in VASP, 6 runs (99 atoms): 619 to 1,696 s each on 16 vCPUs (AMD EPYC, Intel Xeon).", "r²SCAN response to a field in VASP, 4 runs (99 atoms): 1,136 to 3,848 s each on 16 vCPUs (AMD EPYC, Intel Xeon).", "r²SCAN+rVV10 force constants in VASP, 4 runs (99 atoms): 466 to 996 s each on 16 vCPUs (AMD EPYC, Intel Xeon).", "r²SCAN+rVV10 elastic constants in VASP, 6 runs (99 atoms): 820 to 2,060 s each on 16 vCPUs (AMD EPYC, Intel Xeon).", "HSE06 levels in VASP, 4 runs (99 atoms): 171 to 573 s each on 16 vCPUs (AMD EPYC, Intel Xeon).", "r²SCAN optical spectrum in VASP, 4 runs (99 atoms): 877 to 1,386 s each on 16 vCPUs (AMD EPYC)."]}